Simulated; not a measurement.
{"formula": "Mo3Ni3C", "space_group": "Fd-3m", "property": "electric field gradients and quadrupole couplings", "method": {"name": "r²SCAN", "program": "our DFT code", "known_error": "In our tests on 74 crystals, none a known magnet or with a U, 83 quadrupole couplings lay typically 10% from the measured ones, but small ones can be far off, and in four salts with nearly degenerate d orbitals Fe's Mössbauer splittings were mostly 1.6 to 3 times too large."}, "notes": ["The gradients are for atoms at rest. Vzz is the tensor's principal value of largest size. A coupling is the size of eQVzz/h, for the isotope's tabulated quadrupole moment Q (Stone, IAEA, INDC(NDS)-0833, 2021). A site's number counts its element's sites in the structure's order.", "The gradients are those of the magnetic state, whose order, uneven filling of the orbitals or slight distortion can give a site a gradient or an asymmetry that the structure's symmetry forbids. Where it makes a site's atoms differ, the largest is given. An NQR line leaves out the hyperfine field of that order, which would split it."], "caution": "Some of these results are doubtful; see the notes after them.", "structure": {"origin_choice": 2, "cell": {"a": 10.99}, "sites": [["Mo", "48f", 0.4197, 0.125, 0.125], ["Ni", "16c", 0, 0, 0], ["Ni", "32e", 0.2081, 0.2081, 0.2081], ["C", "16d", 0.5, 0.5, 0.5]], "relaxed_in": "r²SCAN", "starting_structure": "a calculated one from the Materials Project"}, "values": {"sites": {"Mo": {"Vzz_1e21_V_per_m2": 8.58, "asymmetry": 0.9, "Vzz_axis": "along ⟨100⟩", "isotope": "95Mo", "quadrupole_coupling_size_MHz": 4.56, "highest_NQR_line_MHz": 1.23}, "Ni1": {"Vzz_1e21_V_per_m2": -1.53, "asymmetry": 0.0, "isotope": "61Ni", "quadrupole_coupling_size_MHz": 6.0, "highest_NQR_line_MHz": 3.0}, "Ni2": {"Vzz_1e21_V_per_m2": 1.81, "asymmetry": 0.0, "isotope": "61Ni", "quadrupole_coupling_size_MHz": 7.1, "highest_NQR_line_MHz": 3.55}, "C": {"Vzz_1e21_V_per_m2": -0.08, "asymmetry": 0.0}}}, "ground_state": {"method": "r²SCAN", "program": "our DFT code", "energy_above_hull_meV_per_atom": 45, "magnetic_order": "ferromagnetic", "kind_of_order_is_decided_in_this_method": false}, "notes_on_the_results": {"notes": ["By Löwdin's projections, Mo's d orbitals hold 5.24 electrons, and dxy + dx²−y² − (dxz + dyz)/2 − dz² is +0.06, with z along the axis of Vzz. These counts move charge from anions to cations, so they compare only between sites with like neighbours, and to about 0.03 electron. A positive imbalance makes Vzz more positive, but uneven p orbitals, which aren't counted, often outweigh it.", "The gradient at Ni1 and Ni2 is less sure than the known error says. In our repeats of gradients over 0.3 × 10²¹ V/m² that passed our other checks, our DFT code's and VASP's sizes differed by over a quarter at 17 of 48 sites of Ni and 12 of 44 of Ir, against 4% of all others.", "At Ni1, Ni2 and C, a coarser mesh of k-points may change the gradient by up to a quarter, or by 0.04 × 10²¹ V/m² where it is small.", "Where the asymmetry is near 1, Vzz's sign and axis say little.", "The remaining notes are on the crystal's structure and ground state.", "The magnetic order is undecided, since the lowest states are too close to rank with confidence. DFT often gives a metal weak moments that the real one lacks, so this one's may not be real."]}, "run_times": {"this_property": ["Our DFT code, r²SCAN single point with electric field gradients, 2 runs (28 atoms, spin-polarised): 66 s (7×7×7 k-mesh) and 66 s (6×6×6 k-mesh) on 16 vCPUs (AMD EPYC).", "Our DFT code, r²SCAN single point (28 atoms, 7×7×7 k-mesh, spin-polarised): 95 s on 16 vCPUs (AMD EPYC).", "Together these used 61 vCPU-minutes."]}}